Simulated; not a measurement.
{"formula": "Ba2MgBi2", "space_group": "Cmc2_1", "property": "point defect", "of": {"defect": "V on Mg's site"}, "method": {"name": "r²SCAN+rVV10 supercell at one k-point, searched from several starting structures in PBEsol, corrected for its size, and set against HSE06's band edges", "program": "VASP 6.6.1, with our DFT code for the band edges and the permittivity, and pydefect 0.10.1 for the correction", "known_error": "Twenty-nine levels of Ti to Cu, nearly all in tetrahedral semiconductors, were 0.2 eV from measured ones on average, but both in gaps of over 3.5 eV were 0.8 too high; formation energies were 0.5 eV off for Schottky and Frenkel pairs, nearly all in halides, and a like calculation of neutral oxygen vacancies was 0.8 eV off."}, "notes": ["Charges from +3 to −3 were calculated, in a supercell of 50 atoms whose images lie 12.9 Å apart. There, at one mean-value k-point, away from Γ, VASP relaxed 39 defect structures with PBEsol, and then, with r²SCAN+rVV10, the best at each charge that the defect held. A relaxation stops, often at its first step in the second functional, once it is predicted to gain under 4 meV more in the first or 8 meV in the second, and that gain is counted. One that runs out of steps may have up to 50 meV left. The size correction (after Kumagai and Oba) uses a static permittivity of 16.1 to 16.4 by axis.", "Where V has a partly filled d or f shell, its levels are less sure, since r²SCAN misplaces such a shell.", "The remaining notes are on the crystal's structure and ground state.", "The ground state's two gaps alone don't show whether spin–orbit coupling has inverted the bands.", "Without spin–orbit coupling, the gap in r²SCAN+rVV10 of a compound of Pb, Bi or Po can be far wider than the real one, as it is in PbTe and Bi₂Te₃.", "With spin–orbit coupling a gap in r²SCAN+rVV10 is usually too narrow, unless the bands are inverted, so it needn't be nearer the real one than the gap without."], "caution": "Some of these results are doubtful; see the notes after them.", "structure": {"cell": {"a": 4.996, "b": 18.659, "c": 8.538}, "sites": [["Ba", "4a", 0, 0.0325, 0], ["Ba", "4a", 0, 0.205, 0.3254], ["Mg", "4a", 0, 0.4076, 0.148], ["Bi", "4a", 0, 0.1686, 0.7278], ["Bi", "4a", 0, 0.4372, 0.7929]], "relaxed_in": "r²SCAN+rVV10", "starting_structure": "a calculated one from the Open Quantum Materials Database"}, "values": {"host_band_gap_eV": 0.95, "stable_charges": [1, 0, -1], "transition_levels": [{"charges": "+1/0", "above_valence_band_eV": 0.19, "below_conduction_band_eV": 0.77}, {"charges": "0/-1", "above_valence_band_eV": 0.94, "below_conduction_band_eV": 0.01}], "formation_energy_with_fermi_level_at_valence_band_top_eV": {"+3": 1.7, "+2": 1.08, "+1": 0.86, "0": 1.05, "-1": 1.99, "-2": 3.42}, "formation_energy_with_fermi_level_in_mid_gap_eV": 1.05, "growth_for_these_energies": {"favours_the_defect": "most", "chemical_potentials_from_elements_at_0_K_eV": {"V": 0.0, "Mg": -0.68}, "in_equilibrium_with": ["elemental V", "solid BaMg₂Bi₂ from the Materials Project", "solid Ba₁₁Bi₁₀ (structure by analogy)"]}, "unpaired_electrons": {"+1": 2, "0": 3, "-1": 4}, "capture_of_a_carrier": {"charge_before": 1, "captures": "electron", "zero_phonon_line_eV": 0.77, "relaxation_energy_eV": 0.22, "mean_phonon_energy_meV": 13, "huang_rhys_factor": 16.4, "classical_barrier_to_nonradiative_capture_eV": 0.35, "emission_peak_if_radiative_eV": 0.55, "emission_width_at_300_K_eV": 0.25}}, "ground_state": {"method": "r²SCAN+rVV10", "program": "our DFT code", "energy_above_hull_meV_per_atom": 0, "magnetic_order": "none"}, "notes_on_the_results": {"notes": ["Aligned by the mean electrostatic potential, HSE06's valence-band top lies 0.16 eV below r²SCAN+rVV10's, and its conduction-band bottom level with r²SCAN+rVV10's, whose gap is 0.79 eV with the supercell's settings. These values leave out spin–orbit coupling, which narrows the ground state's gap by 0.42 eV. Unless it is said below, a deep level stays put while those edges move, so its depth changes by that edge's shift.", "At a charge of +1, with two unpaired electrons and 80% of the atoms' spin on one V, it has 4 Bi at 2.82 to 3.00 Å, where Mg had 4 Bi at 2.95 to 3.15 Å. At a charge of 0, with three unpaired electrons and 89% of the atoms' spin on one V, it has 4 Bi at 2.88 to 3.07 Å, where Mg had 4 Bi at 2.95 to 3.15 Å. At a charge of −1, with four unpaired electrons and 87% of the atoms' spin on one V, it has 4 Bi at 2.95 to 3.18 Å and 2 Ba at 3.55 Å, where Mg had 4 Bi at 2.95 to 3.15 Å and 2 Ba at 3.64 Å.", "At a charge of +1 the defect can capture an electron from the conduction-band bottom, which frees 0.77 eV. The atoms then move, by 3.9 amu^½ Å in mass-weighted distance, and give 0.22 eV to phonons, so the emission peaks at 0.55 eV. Of that relaxation, 0.06 eV is the correction for the cell's size, mostly for the ions' polarisation beyond it. The motion and its forces are only those within the cell. By the forces that set off that motion, the phonons' mean energy is 13 meV, and so the Huang–Rhys factor is 16. That makes the band 0.13 eV wide at half its height in the cold, and 0.25 eV at 300 K. The two states' parabolas cross 0.35 eV up, which is the classical barrier to capture without light. Any error in HSE06's gap passes into these energies. Stiff modes rule the phonons' mean energy, so the Huang–Rhys factor is a lower bound. This isn't the light of a transition within V's own d or f shells, which wasn't calculated. In our tests in GaN, this method's emission peaks were 0.15 to 0.9 eV too low.", "With the Fermi level at the valence-band top, the formation energy is 7.14 eV at a charge of −3. By these runs that charge is never stable, and in a larger cell the defect may not keep it.", "The level (0/−1) lies so near the conduction-band bottom that the charge −1 may not be stable. Only the nearest neighbours are listed, so longer bonds may be left out.", "Another form of this crystal is 3 meV per atom lower, so this one may be unstable to a distortion that this supercell can't hold."]}, "run_times": {"this_property": ["Our DFT code, r²SCAN single point, 2 runs (10 atoms): 17 s (24 k-points) and 34 s (144 k-points) on 4 vCPUs (AMD EPYC).", "Our DFT code, r²SCAN single point with band energies (10 atoms, 60 k-points, bands at 102 k-points): 25 s on 16 vCPUs (AMD EPYC).", "Our DFT code, r²SCAN single point with band energies (10 atoms, 60 k-points, bands at 11 k-points): 23 s on 4 vCPUs (AMD EPYC).", "Our DFT code, HSE06 single point with band energies (10 atoms, 48 k-points, bands at 2 k-points): 2.0 min on 32 vCPUs (AMD EPYC).", "Our DFT code, r²SCAN single point with band energies (10 atoms, 48 k-points, bands at 4 k-points): 14 s on 4 vCPUs (Intel Xeon).", "Our DFT code, r²SCAN DFPT Γ-point phonons, permittivity and Born charges with their ground state (10 atoms, 60 k-points, 540-point k-mesh for the density and further k-points of its own for the field's response): 3.2 min on 16 vCPUs (AMD EPYC).", "pydefect, finite-size charge corrections, 43 runs: 1 to 3 s each on 4 vCPUs, summing to 94 s.", "Its runs, timed or not, include those on the perfect crystal, and any on an element, but not those behind its hull of competing phases."]}}